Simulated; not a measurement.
{"formula": "Sc2SnO2", "space_group": "I4/mmm", "property": "pair of antisites", "of": {"defect": "Sc and Sn on each other's sites", "charge": 0}, "method": {"name": "r²SCAN supercell, relaxed in a fixed cell", "program": "dft", "known_error": "It wasn't checked against measurement; in our tests larger cells changed it by up to 0.52 eV, and may change it by more where the two atoms aren't neighbours or leave their sites."}, "notes": ["Two nearby atoms of unlike elements, from among Sc and Sn, were exchanged in a supercell of 60 atoms that repeats every 10.1 Å, and all atoms were relaxed in the fixed cell.", "The values leave out spin–orbit coupling."], "structure": {"cell": {"a": 3.577, "c": 13.345}, "sites": [["Sc", "4e", 0, 0, 0.3259], ["Sn", "2a", 0, 0, 0], ["O", "4d", 0, 0.5, 0.25]], "relaxed_in": "r²SCAN", "starting_structure": "a calculated one from the Alexandria database"}, "values": {"energy_to_exchange_two_nearby_atoms_eV": 5.82}, "ground_state": {"method": "r²SCAN", "program": "dft", "energy_above_hull_meV_per_atom": 82, "magnetic_order": "none"}, "notes_on_the_results": {"notes": ["The pair is Sc–Sn (3.43 Å), whose exchange takes 5.82 eV.", "The mean distance to the atoms that were nearest to each site goes from 2.06 to 2.18 Å with Sn on Sc's site (4 O) and from 3.60 to 3.59 Å with Sc on Sn's site (5 Sn, 7 Sc and 8 O, which end at 2.96 to 4.11 Å). Those atoms are each site's nearest before the swap, and needn't be so afterwards. The distances that shorten by 0.4 Å or more, to under 3.6 Å, are 1 Sc–Sn from 3.43 to 2.96 Å, 4 Sc–Sn from 3.58 to 3.12 Å and 2 Sn–Sn from 3.58 to 3.15 Å. In all, 2 Sn move by 0.8 Å.", "The final run's finer k-points raised the swap's energy by 0.08 eV, which is included. The swap is set against the supercell relaxed without it, which lies 0.19 eV under the undistorted crystal. One Sn lies 6.1 Å away, about as far as the supercell reaches, yet its bond to one Sn, which is 5.6 Å from the defect, goes from 3.58 to 3.46 Å. So the distortion may be that of the defect and its copies together, and a lone one's may differ. A learned potential (PET-OMat) gave DFT its first guess, and found no other low minimum by pushing the atoms around this pair, leaving aside any in which it goes back."]}, "run_times": {"this_property": ["The learned potential PET-OMat, relaxations of a supercell with an antisite pair (60 atoms, 1 defect position): 35 s on 16 vCPUs (AMD EPYC).", "r²SCAN relaxation in a fixed cell, 2 runs (60 atoms, 3×3×3 k-mesh): 1.8 min (7 steps) and 2.1 min (8 steps) on 16 vCPUs.", "r²SCAN single point, 3 runs: from 10 s (5 atoms, 1,728 k-points) to 7.3 min (60 atoms, 3×3×3 k-mesh, spin-polarised) on 4 vCPUs (Intel Xeon), summing to 7.7 min.", "r²SCAN single point (60 atoms, 3×3×3 k-mesh, spin-polarised): 7 s on one H100 GPU.", "r²SCAN single point, 2 runs (60 atoms, 144 k-points): 2.1 to 2.4 min each on 16 vCPUs (AMD EPYC).", "Together these used 2.9 vCPU-hours and 7 s of an H100.", "Its runs, timed or not, include those on the perfect crystal."]}}